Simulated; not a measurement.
{"formula": "CoC4N2H4Cl2", "space_group": "Cmmm", "property": "surface energy and band edges", "of": {"face": "(0 2 1)", "termination": "2 H, with C2Cl at 0.44 Å beneath it as cut"}, "method": {"name": "r²SCAN+rVV10 on a slab, with HSE06 for the band edges that are marked so", "program": "dft", "known_error": "Magnets with a gap are untested, and on ten faces of other crystals ionisation energies were on average 0.8 eV too low in r²SCAN and 0.4 eV off in HSE06, and up to 1.7 and 1.1 too low."}, "notes": ["The slab was started in the crystal's magnetic order, and no other was tried at the face.", "Layers, chains or molecules can stay where the learned potential left them, with forces under the limit, so the outer atoms' moves are unsure.", "The moments are sizes, for each element's outermost atoms, however deep those lie. Each is within a sphere whose radius is about 0.4 of its atom's shortest bond, so a change in that bond at the face changes the value by that alone.", "The cut breaks 4.1 Co–Cl (2.44 Å) bonds per nm², for the two new faces together.", "The slab's atoms weren't shaken in DFT, so any distortion that orders the orbitals at the face may have been missed. In our tests with a U on six faces whose ions have a choice of orbitals, shaking lowered two surface energies, by 12 and 23%.", "The slab is bare and stoichiometric. A learned potential (PET-OMat) chose its cut and starting positions, from which r²SCAN+rVV10 relaxed it, with its middle held. A reconstruction may have been missed.", "The remaining notes are on the crystal's structure and ground state.", "Without a U, the gap in r²SCAN+rVV10 of a compound with moments on an open d shell can be several times too narrow.", "r²SCAN+rVV10 can choose the wrong magnetic order, or give one to a crystal that really has none."], "caution": "The crystal's structure or ground state is in some doubt; see the notes after the results.", "values": {"surface_energy_J_per_m2": 0.31, "ionisation_energy_eV": 6.03, "electron_affinity_eV": 4.5, "ionisation_energy_hse06_eV": 7.05, "electron_affinity_hse06_eV": 4.12, "gap_at_face_eV": 1.53, "tensile_surface_stress_averaged_over_directions_N_per_m": 0.2, "outer_atoms_move_out_from_slab_middle_A": {"H": -0.23}, "moment_within_spheres_of_topmost_atoms_μB": {"Co": 2.51}, "their_moment_within_spheres_in_the_crystal_μB": {"Co": 2.55}}, "structure": {"cell": {"a": 6.994, "b": 12.016, "c": 3.491}, "sites": [["Co", "2a", 0, 0, 0], ["C", "8p", 0.0989, 0.4051, 0], ["N", "4g", 0.3011, 0, 0], ["H", "8p", 0.178, 0.328, 0], ["Cl", "4j", 0, 0.1422, 0.5]], "relaxed_in": "r²SCAN+rVV10", "starting_structure": "a measured one from the Crystallography Open Database", "slab": {"atoms": 156, "thickness_A": 18.1, "surface_cell": {"a": 7.76, "b": 12.63, "gamma": 97.0}}}, "ground_state": {"method": "r²SCAN+rVV10", "program": "dft", "energy_above_hull_meV_per_atom": 182, "magnetic_order": "antiferromagnetic"}, "notes_on_the_results": {"notes": ["Another cut of this face gives 0.31 J/m².", "The remaining notes are on the crystal's structure and ground state.", "In its magnetic order, a distortion strains the crystal by up to 0.4% and shifts atoms by up to 0.02 Å, which is averaged out in the structure that is given."]}, "run_times": {"this_property": ["The learned potential PET-OMat, first guess at the structure, which DFT may not use (26 atoms): 9 s on 4 vCPUs (AMD EPYC).", "The learned potential PET-OMat, screening and relaxations of candidate slabs, 4 runs: from 9 s (at most 96 atoms) to 12 min (at most 200 atoms, 8 faces) on 16 vCPUs (AMD EPYC), summing to 20 min.", "r²SCAN+rVV10 relaxation in a fixed cell, 6 runs (spin-polarised, cell with vacuum): from 27 s (52 atoms, 10 k-points, 5 steps) to 3.5 min (104 atoms, 6 k-points, 12 steps) on 16 vCPUs (AMD EPYC), summing to 13 min.", "r²SCAN+rVV10 single point, 11 runs (spin-polarised): from 9 s (26 atoms, 48 k-points) to 2.2 min (156 atoms, 6 k-points, cell with vacuum) on 16 vCPUs (AMD EPYC), summing to 9.0 min.", "r²SCAN+rVV10 single point with band energies, 4 runs (spin-polarised): from 8 s (26 atoms, 30 k-points, bands at 1 k-point) to 2.6 min (156 atoms, 6 k-points, bands at 17 k-points, cell with vacuum) on 16 vCPUs (AMD EPYC), summing to 6.3 min.", "HSE06 single point with band energies (26 atoms, 30 k-points, bands at 3 k-points, spin-polarised): 42 s on 16 vCPUs (AMD EPYC).", "HSE06 single point, 3 runs (spin-polarised, cell with vacuum): from 1.8 min (52 atoms, 4 k-points) to 2.9 min (104 atoms, 2 k-points) on 16 vCPUs (AMD EPYC), summing to 7.4 min.", "Together these used 15 vCPU-hours.", "These runs were for 3 cuts of its faces together."]}}